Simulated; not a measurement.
{"formula": "Ta2Si", "space_group": "I4/mcm", "property": "dilute substitutional solute", "of": {"solute": "B", "on_the_site_of": "Si"}, "method": {"name": "r²SCAN supercell, relaxed in a fixed cell and corrected for its strain", "program": "dft", "known_error": "In pure non-magnetic metals, plain r²SCAN missed 22 measured heats of solution by 0.13 eV on average and up to 0.5, 32 changes of volume by 0.6 Å³ and up to 3.8, with transition metals' the worst, and 18 bindings with a vacancy by 0.07 eV and up to 0.2, and all three heats at saturation were 0.3 to 0.7 eV too high; no compound was checked."}, "notes": ["One atom of B took the place of one of Si in a supercell of 48 atoms that repeats every 10.1 Å, and the atoms were relaxed in the fixed cell.", "The values leave out spin–orbit coupling."], "structure": {"cell": {"a": 6.169, "c": 5.048}, "sites": [["Ta", "8h", 0.1636, 0.6636, 0], ["Si", "4a", 0, 0, 0.25]], "relaxed_in": "r²SCAN", "starting_structure": "a calculated one from the Materials Project"}, "values": {"replaces": "Si", "heat_of_solution_from_its_element_eV": -1.27, "chemical_potential_of_the_replaced_atom_for_that_heat_from_its_element_eV": -1.64, "heat_of_solution_at_saturation_eV": 0.62, "change_of_volume_Å3_per_solute_atom": -7.0, "strongest_binding_with_a_neighbouring_vacancy_that_is_not_rare_at_that_chemical_potential_eV": 0.33, "that_vacancy_is_of": "Si"}, "ground_state": {"method": "r²SCAN", "program": "dft", "energy_above_hull_meV_per_atom": 0, "magnetic_order": "none"}, "notes_on_the_results": {"notes": ["Its heat of solution on Si is −1.27 eV, counted from α-rhombohedral B (space group R-3m), so dissolving it gives off heat. That is for the growth of the host that favours the solute most, with a chemical potential, counted from the element at 0 K, of −1.64 eV for Si, in equilibrium with solid Ta₃Si from the Materials Project. At saturation the heat on Si is 0.62 eV, with chemical potentials, counted from the elements at 0 K, of −1.90 eV for B and −1.64 eV for Si, in equilibrium with solid Ta₃Si from the Materials Project and solid Ta₅SiB₂ (structure by analogy). That heat depends on how stable solid Ta₅SiB₂ really is, for which only a predicted structure was used. The higher the heat at saturation, the less dissolves there. The other elements' sites weren't calculated, and may be cheaper.", "Relaxing moves the nearest atoms: 2 Si by under 0.01 Å; 8 Ta by 0.08 Å inwards. The B stays on the site, and as nearest neighbours has 2 Si at 2.52 Å and 8 Ta at 2.55 Å. By the cell's stress and the host's bulk modulus, each atom of B would shrink the crystal by 7.0 Å³, or 44% of a mean atom's volume. For the fixed cell's strain, 0.03 eV has been taken off its energy there. This state has no moments, and no run started with one on the solute.", "Its binding energy with a vacancy of Si at 2.52 Å is 0.33 eV, so they attract. There the B, which is on Si, moves 0.06 Å away from the empty site. With other neighbours it is −0.16 eV for Ta at 2.63 Å. Each is counted from the solute and the vacancy in cells of their own, with every cell corrected for its strain. A lone vacancy takes 1.98 eV on Si and 3.17 eV on Ta, in the growth for which the heat of solution is given. A kind that takes over 0.3 eV more than the cheapest is rare, and its binding doesn't count.", "No site between the atoms was calculated, and B usually prefers one in a metal. Each cell was relaxed again after the B, or a lone vacancy's neighbour, had been pushed 0.3 Å off its place, so that no symmetry could hold it. That gained no more than 0.02 eV. A lower form may still have been missed. Zero-point motion and the entropy of vibrations are left out.", "The remaining notes are on the crystal's structure and ground state.", "Spin–orbit coupling takes the ground state's density of states at the Fermi level from 0.47 to 0.37 per eV per atom."]}, "run_times": {"this_property": ["Choice of a supercell: 4 s on 16 vCPUs (AMD EPYC).", "r²SCAN single point, 3 runs (6 atoms, 1,536 k-points): 10 to 14 s each on 4 vCPUs (AMD EPYC), summing to 37 s.", "r²SCAN single point, 10 runs: from 33 s (47 atoms, 3×3×3 k-mesh, spin-polarised) to 2.4 min (47 atoms, 192 k-points) on 16 vCPUs, summing to 9.2 min.", "r²SCAN relaxation in a fixed cell, 15 runs (3×3×3 k-mesh): from 18 s (48 atoms, 4 steps) to 78 s (47 atoms, 6 steps) on 16 vCPUs (AMD EPYC), summing to 9.7 min.", "Together these used 5.1 vCPU-hours.", "Its runs, timed or not, include those on the perfect crystal, but not any shared ones behind its elements' energies and its competing phases."]}}